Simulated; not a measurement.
{"formula": "Na4ScPa3Te8", "space_group": "R-3m", "property": "Bader charges", "method": {"name": "r²SCAN+rVV10, with Bader's analysis of the density", "program": "our DFT code", "known_error": "In our tests on over 100 crystals, our DFT code's and VASP's mean charges of an element differed by 0.01 e in the median, and by about 0.3 e at most, in perchlorates, where our DFT code's match a calculation with all the electrons."}, "notes": ["A Bader charge is not an oxidation state: in a salt it's usually smaller, and in an alloy it also counts how the atoms share the space.", "Our own script averages the atoms' charges, and gives any maximum of the density on a bond between two like atoms of a non-metal or metalloid to those atoms.", "The values leave out spin–orbit coupling.", "The remaining notes are on the crystal's structure and ground state.", "Few compounds of Pa have been made, so a missing competing phase is likelier than usual.", "A partly filled 5f shell has several states in r²SCAN, and a calculation can end in one that is up to 0.1 eV per atom above the lowest, with another gap and another ranking of the magnetic orders. In our tests, r²SCAN's volumes for metals with moments on uranium, plutonium or americium ran from 6% too small to 15% too large.", "The ground state's moments on protactinium are the spins alone, without the orbital moments that spin–orbit coupling brings. The real moments on protactinium, and their order, may be quite different, and in many such metals they vanish.", "The ground state's band edges weren't searched for again with spin–orbit coupling, so its gap with that may be too wide. The ground state's two gaps alone don't show whether spin–orbit coupling has inverted the bands.", "r²SCAN+rVV10 can choose the wrong magnetic order, or give one to a crystal that really has none."], "caution": "The crystal's structure or ground state is in some doubt; see the notes after the results.", "values": {"mean_charges_e": {"Na": 0.85, "Sc": 1.67, "Pa": 1.71, "Te": -1.28}, "mean_basin_volumes_Å3": {"Na": 9.9, "Sc": 12.5, "Pa": 24.3, "Te": 45.8}}, "structure": {"cell": {"a": 8.625, "c": 22.883}, "sites": [["Na", "3a", 0, 0, 0], ["Na", "9e", 0.5, 0, 0], ["Sc", "3b", 0, 0, 0.5], ["Pa", "9d", 0.5, 0, 0.5], ["Te", "6c", 0, 0, 0.2493], ["Te", "18h", 0.1596, 0.8404, 0.5788]], "relaxed_in": "r²SCAN+rVV10", "starting_structure": "a calculated one from the Alexandria database"}, "ground_state": {"method": "r²SCAN+rVV10", "program": "our DFT code", "energy_above_hull_meV_per_atom": 15, "magnetic_order": "antiferromagnetic"}, "notes_on_the_results": {"notes": ["The remaining notes are on the crystal's structure and ground state.", "In r²SCAN+rVV10, a gap as narrow as this crystal's is often half the real one, or less."]}, "run_times": {"this_property": ["Our DFT code, r²SCAN+rVV10 single point with Bader charges (32 atoms, 256 k-points, spin-polarised): 14 min on 16 vCPUs (Intel Xeon)."]}}